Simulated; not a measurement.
{"material": "amorphous Sr₀.₈Al₀.₂O₀.₈N₀.₂ on 4H-SiC", "family": "amorphous insulators on GaN and silicon carbide", "design": {"channel": "4H-SiC", "host": "Sr", "guest": "Al", "share": 0.2, "nitrogen": 0.2}, "what": "one periodic stack of amorphous Sr₀.₈Al₀.₂O₀.₈N₀.₂ and 4H-SiC(0001), with two interfaces", "formula": "Al10Sr40C120H24N12O49Si120", "method": "Quenched from the melt with the learned potential PET-MAD, and partly relaxed in r²SCAN with the channel's inner planes held. The barriers use this stack's line-up, HSE06 edges for the channel, and dielectric-dependent PBE0 edges for the vibrating glass. The channel is two mirrored halves, whose backs are capped with hydrogen and face each other across a gap.", "check_against_measurements": {"summary": "Barriers for holes were compared with 18 photoemission values from three groups, mostly of simple oxides on GaN. A change of insulator within one group's values was 0.63 eV off, against 1.03 eV for predicting no change, but among the metal oxides alone it was hardly better than predicting no change. Barriers for electrons failed the same check (1.6 eV off, no better than no change), and oxynitrides, the interface's own dipole and the other properties are unchecked.", "properties": {"barrier for holes": {"bar": "missed, with an error in a change of 0.63 eV, where 0.5 was allowed and predicting no change gives 1.03", "least_change_taken_as_resolved": "0.65 eV"}}, "failed": {"barrier for electrons": "an error in a change of 1.63 eV, against a bar of 0.50 and 1.60 for predicting no change"}}, "known_limit": "Against 12 measured cases on GaN and SiC, ten of this method's conduction edges were within about 0.8 eV, as often high as low. MgO's was about 3 eV too low, and that of an oxide of Al and Ti 1.5 eV too high. So a change in the barrier for electrons between insulators was no better than predicting none.", "caveats": ["By our own rule, a cell is partly crystallised if its cations' strongest Bragg peak is over half a perfect crystal's. Glassy ones have 0.15 to 0.4 of it, and some lie between.", "The hybrid's gaps of these glasses can miss those of real films by about 2 eV either way. Silica's is 9.9 eV against a measured 8.9 (Afanas'ev and Stesmans, 2000), and MgO's barriers on GaN are 2.3 eV for holes and 0.1 for electrons, against a measured 1.2 and 2.8 (Supardan and colleagues, 2019)."], "quench_ps": 13.8, "partly_crystallised": false, "strongest_bragg_peak_of_the_cations": 0.348, "barriers_ev": {"electrons": -0.595, "holes": 0.069}, "r2scan_gap_at_one_k_point_ev": 0.75, "largest_force_left_ev_angstrom": 0.151, "structure_from_learned_potential": {"lattice_angstrom": [[9.228, 5.328, 0.0], [-9.228, 5.328, 0.0], [0.0, 0.0, 49.791]], "sites_fractional": [["Si", 0.0061, 0.5051, 0.5518], ["Si", 0.1679, 0.8377, 0.5508], ["Si", 0.9735, 0.9695, 0.5507], ["Si", 0.1678, 0.3323, 0.5511], ["Si", 0.3596, 0.6657, 0.5485], ["Si", 0.3361, 0.1666, 0.5529], ["Si", 0.5005, 0.5233, 0.5469], ["Si", 0.6563, 0.8138, 0.55], ["Si", 0.4998, 0.9938, 0.551], ["Si", 0.67, 0.3426, 0.5523], ["Si", 0.84, 0.6915, 0.5494], ["Si", 0.8328, 0.169, 0.5538], ["C", 0.1786, 0.6699, 0.5409], ["C", 0.337, 0.0025, 0.5386], ["C", 0.1593, 0.1564, 0.5412], ["C", 0.3262, 0.4923, 0.5344], ["C", 0.5053, 0.8378, 0.5354], ["C", 0.5009, 0.3433, 0.5407], ["C", 0.6717, 0.667, 0.5341], ["C", 0.8244, 0.9988, 0.5391], ["C", 0.6658, 0.171, 0.5398], ["C", 0.8381, 0.5102, 0.5401], ["C", 0.0082, 0.8339, 0.5346], ["C", 0.9998, 0.3343, 0.5391], ["Si", 0.1692, 0.6671, 0.5007], ["Si", 0.3337, 0.0006, 0.5004], ["Si", 0.1644, 0.1635, 0.5012], ["Si", 0.3315, 0.4985, 0.4981], ["Si", 0.5011, 0.8347, 0.4988], ["Si", 0.5002, 0.335, 0.5006], ["Si", 0.6677, 0.6669, 0.4978], ["Si", 0.8314, 0.0004, 0.5005], ["Si", 0.6667, 0.1674, 0.5009], ["Si", 0.834, 0.5019, 0.5007], ["Si", 0.0016, 0.8338, 0.4983], ["Si", 0.9997, 0.3332, 0.5007], ["C", 0.1667, 0.5, 0.4873], ["C", 0.3333, 0.8333, 0.4873], ["C", 0.1667, 1.0, 0.4873], ["C", 0.3333, 0.3333, 0.4873], ["C", 0.5, 0.6667, 0.4873], ["C", 0.5, 0.1667, 0.4873], ["C", 0.6667, 0.5, 0.4873], ["C", 0.8333, 0.8333, 0.4873], ["C", 0.6667, 1.0, 0.4873], ["C", 0.8333, 0.3333, 0.4873], ["C", 0.0, 0.6667, 0.4873], ["C", 0.0, 0.1667, 0.4873], ["Si", 0.1667, 0.5, 0.4492], ["Si", 0.3333, 0.8333, 0.4492], ["Si", 0.1667, 1.0, 0.4492], ["Si", 0.3333, 0.3333, 0.4492], ["Si", 0.5, 0.6667, 0.4492], ["Si", 0.5, 0.1667, 0.4492], ["Si", 0.6667, 0.5, 0.4492], ["Si", 0.8333, 0.8333, 0.4492], ["Si", 0.6667, 1.0, 0.4492], ["Si", 0.8333, 0.3333, 0.4492], ["Si", 0.0, 0.6667, 0.4492], ["Si", 0.0, 0.1667, 0.4492], ["C", 0.1667, 0.6667, 0.4366], ["C", 0.3333, 0.0, 0.4366], ["C", 0.1667, 0.1667, 0.4366], ["C", 0.3333, 0.5, 0.4366], ["C", 0.5, 0.8333, 0.4366], ["C", 0.5, 0.3333, 0.4366], ["C", 0.6667, 0.6667, 0.4366], ["C", 0.8333, 0.0, 0.4366], ["C", 0.6667, 0.1667, 0.4366], ["C", 0.8333, 0.5, 0.4366], ["C", 0.0, 0.8333, 0.4366], ["C", 0.0, 0.3333, 0.4366], ["Si", 0.1667, 0.6667, 0.3987], ["Si", 0.3333, 0.0, 0.3987], ["Si", 0.1667, 0.1667, 0.3987], ["Si", 0.3333, 0.5, 0.3987], ["Si", 0.5, 0.8333, 0.3987], ["Si", 0.5, 0.3333, 0.3987], ["Si", 0.6667, 0.6667, 0.3987], ["Si", 0.8333, 0.0, 0.3987], ["Si", 0.6667, 0.1667, 0.3987], ["Si", 0.8333, 0.5, 0.3987], ["Si", 0.0, 0.8333, 0.3987], ["Si", 0.0, 0.3333, 0.3987], ["C", 1.0, 0.5, 0.3861], ["C", 0.1667, 0.8333, 0.3861], ["C", 0.0, 0.0, 0.3861], ["C", 0.1667, 0.3333, 0.3861], ["C", 0.3333, 0.6667, 0.3861], ["C", 0.3333, 0.1667, 0.3861], ["C", 0.5, 0.5, 0.3861], ["C", 0.6667, 0.8333, 0.3861], ["C", 0.5, 1.0, 0.3861], ["C", 0.6667, 0.3333, 0.3861], ["C", 0.8333, 0.6667, 0.3861], ["C", 0.8333, 0.1667, 0.3861], ["Si", 1.0, 0.5, 0.3481], ["Si", 0.1667, 0.8333, 0.3481], ["Si", 0.0, 0.0, 0.3481], ["Si", 0.1667, 0.3333, 0.3481], ["Si", 0.3333, 0.6667, 0.3481], ["Si", 0.3333, 0.1667, 0.3481], ["Si", 0.5, 0.5, 0.3481], ["Si", 0.6667, 0.8333, 0.3481], ["Si", 0.5, 1.0, 0.3481], ["Si", 0.6667, 0.3333, 0.3481], ["Si", 0.8333, 0.6667, 0.3481], ["Si", 0.8333, 0.1667, 0.3481], ["C", 0.1667, 0.6667, 0.3354], ["C", 0.3333, 0.0, 0.3354], ["C", 0.1667, 0.1667, 0.3354], ["C", 0.3333, 0.5, 0.3354], ["C", 0.5, 0.8333, 0.3354], ["C", 0.5, 0.3333, 0.3354], ["C", 0.6667, 0.6667, 0.3354], ["C", 0.8333, 0.0, 0.3354], ["C", 0.6667, 0.1667, 0.3354], ["C", 0.8333, 0.5, 0.3354], ["C", 0.0, 0.8333, 0.3354], ["C", 0.0, 0.3333, 0.3354], ["H", 0.1667, 0.6667, 0.314], ["H", 0.3333, 0.0, 0.314], ["H", 0.1667, 0.1667, 0.314], ["H", 0.3333, 0.5, 0.314], ["H", 0.5, 0.8333, 0.314], ["H", 0.5, 0.3333, 0.314], ["H", 0.6667, 0.6667, 0.314], ["H", 0.8333, 0.0, 0.314], ["H", 0.6667, 0.1667, 0.314], ["H", 0.8333, 0.5, 0.314], ["H", 0.0, 0.8333, 0.314], ["H", 0.0, 0.3333, 0.314], ["Si", 0.9998, 0.4961, 0.9977], ["Si", 0.1754, 0.8402, 0.9987], ["Si", 0.0011, 0.9995, 0.9971], ["Si", 0.1681, 0.3318, 0.9956], ["Si", 0.3297, 0.6635, 0.0083], ["Si", 0.3364, 0.1716, 0.0005], ["Si", 0.5074, 0.5061, 0.9984], ["Si", 0.6619, 0.8319, 0.9989], ["Si", 0.5004, 0.0025, 0.0095], ["Si", 0.6677, 0.3408, 0.9983], ["Si", 0.8395, 0.6717, 0.9967], ["Si", 0.8264, 0.1583, 0.9941], ["C", 0.1645, 0.6673, 0.0124], ["C", 0.3342, 0.004, 0.0138], ["C", 0.1669, 0.1673, 0.0116], ["C", 0.3343, 0.4994, 0.0124], ["C", 0.4978, 0.8328, 0.0142], ["C", 0.5021, 0.337, 0.013], ["C", 0.6718, 0.671, 0.0118], ["C", 0.8315, 0.9982, 0.0108], ["C", 0.6683, 0.1701, 0.0119], ["C", 0.8364, 0.5029, 0.0112], ["C", 0.0057, 0.8357, 0.0112], ["C", 0.9984, 0.3288, 0.0098], ["Si", 0.1644, 0.666, 0.051], ["Si", 0.3322, 0.0012, 0.0518], ["Si", 0.1657, 0.1669, 0.0496], ["Si", 0.3329, 0.4982, 0.0508], ["Si", 0.5007, 0.833, 0.0525], ["Si", 0.5009, 0.3348, 0.0503], ["Si", 0.669, 0.6676, 0.0497], ["Si", 0.8343, 0.0002, 0.0491], ["Si", 0.6686, 0.1689, 0.0507], ["Si", 0.8335, 0.5007, 0.0495], ["Si", 0.0003, 0.8337, 0.0494], ["Si", 0.9992, 0.331, 0.0487], ["C", 0.1667, 0.5, 0.0631], ["C", 0.3333, 0.8333, 0.0631], ["C", 0.1667, 1.0, 0.0631], ["C", 0.3333, 0.3333, 0.0631], ["C", 0.5, 0.6667, 0.0631], ["C", 0.5, 0.1667, 0.0631], ["C", 0.6667, 0.5, 0.0631], ["C", 0.8333, 0.8333, 0.0631], ["C", 0.6667, 1.0, 0.0631], ["C", 0.8333, 0.3333, 0.0631], ["C", 0.0, 0.6667, 0.0631], ["C", 0.0, 0.1667, 0.0631], ["Si", 0.1667, 0.5, 0.1011], ["Si", 0.3333, 0.8333, 0.1011], ["Si", 0.1667, 1.0, 0.1011], ["Si", 0.3333, 0.3333, 0.1011], ["Si", 0.5, 0.6667, 0.1011], ["Si", 0.5, 0.1667, 0.1011], ["Si", 0.6667, 0.5, 0.1011], ["Si", 0.8333, 0.8333, 0.1011], ["Si", 0.6667, 1.0, 0.1011], ["Si", 0.8333, 0.3333, 0.1011], ["Si", 0.0, 0.6667, 0.1011], ["Si", 0.0, 0.1667, 0.1011], ["C", 0.1667, 0.6667, 0.1138], ["C", 0.3333, 0.0, 0.1138], ["C", 0.1667, 0.1667, 0.1138], ["C", 0.3333, 0.5, 0.1138], ["C", 0.5, 0.8333, 0.1138], ["C", 0.5, 0.3333, 0.1138], ["C", 0.6667, 0.6667, 0.1138], ["C", 0.8333, 0.0, 0.1138], ["C", 0.6667, 0.1667, 0.1138], ["C", 0.8333, 0.5, 0.1138], ["C", 0.0, 0.8333, 0.1138], ["C", 0.0, 0.3333, 0.1138], ["Si", 0.1667, 0.6667, 0.1517], ["Si", 0.3333, 0.0, 0.1517], ["Si", 0.1667, 0.1667, 0.1517], ["Si", 0.3333, 0.5, 0.1517], ["Si", 0.5, 0.8333, 0.1517], ["Si", 0.5, 0.3333, 0.1517], ["Si", 0.6667, 0.6667, 0.1517], ["Si", 0.8333, 0.0, 0.1517], ["Si", 0.6667, 0.1667, 0.1517], ["Si", 0.8333, 0.5, 0.1517], ["Si", 0.0, 0.8333, 0.1517], ["Si", 0.0, 0.3333, 0.1517], ["C", 1.0, 0.5, 0.1642], ["C", 0.1667, 0.8333, 0.1642], ["C", 0.0, 0.0, 0.1642], ["C", 0.1667, 0.3333, 0.1642], ["C", 0.3333, 0.6667, 0.1642], ["C", 0.3333, 0.1667, 0.1642], ["C", 0.5, 0.5, 0.1642], ["C", 0.6667, 0.8333, 0.1642], ["C", 0.5, 1.0, 0.1642], ["C", 0.6667, 0.3333, 0.1642], ["C", 0.8333, 0.6667, 0.1642], ["C", 0.8333, 0.1667, 0.1642], ["Si", 1.0, 0.5, 0.2023], ["Si", 0.1667, 0.8333, 0.2023], ["Si", 0.0, 0.0, 0.2023], ["Si", 0.1667, 0.3333, 0.2023], ["Si", 0.3333, 0.6667, 0.2023], ["Si", 0.3333, 0.1667, 0.2023], ["Si", 0.5, 0.5, 0.2023], ["Si", 0.6667, 0.8333, 0.2023], ["Si", 0.5, 1.0, 0.2023], ["Si", 0.6667, 0.3333, 0.2023], ["Si", 0.8333, 0.6667, 0.2023], ["Si", 0.8333, 0.1667, 0.2023], ["C", 0.1667, 0.6667, 0.2149], ["C", 0.3333, 0.0, 0.2149], ["C", 0.1667, 0.1667, 0.2149], ["C", 0.3333, 0.5, 0.2149], ["C", 0.5, 0.8333, 0.2149], ["C", 0.5, 0.3333, 0.2149], ["C", 0.6667, 0.6667, 0.2149], ["C", 0.8333, 0.0, 0.2149], ["C", 0.6667, 0.1667, 0.2149], ["C", 0.8333, 0.5, 0.2149], ["C", 0.0, 0.8333, 0.2149], ["C", 0.0, 0.3333, 0.2149], ["H", 0.1667, 0.6667, 0.2364], ["H", 0.3333, 0.0, 0.2364], ["H", 0.1667, 0.1667, 0.2364], ["H", 0.3333, 0.5, 0.2364], ["H", 0.5, 0.8333, 0.2364], ["H", 0.5, 0.3333, 0.2364], ["H", 0.6667, 0.6667, 0.2364], ["H", 0.8333, 0.0, 0.2364], ["H", 0.6667, 0.1667, 0.2364], ["H", 0.8333, 0.5, 0.2364], ["H", 0.0, 0.8333, 0.2364], ["H", 0.0, 0.3333, 0.2364], ["O", 0.9329, 0.1089, 0.7833], ["O", 0.0001, 0.9931, 0.9648], ["Sr", 0.5403, 0.5841, 0.8043], ["O", 0.7484, 0.4397, 0.7275], ["Sr", 0.4154, 0.6524, 0.9418], ["N", 0.5327, 0.1635, 0.7014], ["Sr", 0.7795, 0.0206, 0.8285], ["Sr", 0.6771, 0.4801, 0.6807], ["Sr", 0.9242, 0.3249, 0.7702], ["N", 0.8507, 0.8217, 0.5756], ["Sr", 0.1655, 0.6175, 0.7166], ["Al", 0.0095, 0.5021, 0.6562], ["O", 0.5559, 0.4067, 0.8367], ["O", 0.6326, 0.9949, 0.6493], ["N", 0.155, 0.6521, 0.7726], ["Sr", 0.5903, 0.258, 0.7988], ["Sr", 0.4907, 0.5533, 0.7317], ["O", 0.6001, 0.6964, 0.9077], ["O", 0.9944, 0.1245, 0.9026], ["Sr", 0.3835, 0.5478, 0.6618], ["O", 0.7562, 0.6566, 0.7663], ["Sr", 0.7125, 0.6688, 0.8659], ["O", 0.4547, 0.6974, 0.7676], ["O", 0.2003, 0.3924, 0.8715], ["O", 0.9165, 0.9098, 0.6415], ["O", 0.1152, 0.9261, 0.7745], ["Al", 0.3616, 0.3379, 0.9531], ["O", 0.1757, 0.5606, 0.6395], ["O", 0.2645, 0.2843, 0.6369], ["Sr", 0.0225, 0.8477, 0.6882], ["Sr", 0.4067, 0.8258, 0.8099], ["Sr", 0.101, 0.456, 0.8301], ["O", 0.5571, 0.0767, 0.8302], ["N", 0.5044, 0.506, 0.9653], ["Sr", 0.3902, 0.6397, 0.8754], ["Sr", 0.3516, 0.1934, 0.6704], ["O", 0.8322, 0.5314, 0.8919], ["O", 0.4658, 0.7349, 0.698], ["O", 0.2045, 0.3601, 0.5828], ["Al", 0.3491, 0.0831, 0.7257], ["Sr", 0.5379, 0.1192, 0.6169], ["O", 0.347, 0.1719, 0.9675], ["N", 0.2199, 0.0026, 0.8795], ["N", 0.9453, 0.8046, 0.8434], ["O", 0.8552, 0.4117, 0.81], ["Sr", 0.7433, 0.3406, 0.8561], ["Al", 0.2647, 0.5625, 0.7705], ["O", 0.2124, 0.4518, 0.7404], ["Sr", 0.2659, 0.7484, 0.6072], ["O", 0.201, 0.081, 0.7081], ["Sr", 0.4155, 0.9137, 0.6783], ["Sr", 0.4042, 0.9418, 0.8708], ["Sr", 0.8508, 0.6782, 0.6212], ["O", 0.086, 0.1344, 0.8453], ["Sr", 0.993, 0.3143, 0.9355], ["Sr", 0.6715, 0.5133, 0.9315], ["Sr", 0.7309, 0.9286, 0.6106], ["O", 0.686, 0.3534, 0.5864], ["Sr", 0.4425, 0.4185, 0.6042], ["Al", 0.0743, 0.9728, 0.8574], ["N", 0.4982, 0.6602, 0.5726], ["Sr", 0.7754, 0.1919, 0.6831], ["N", 0.1938, 0.3381, 0.9618], ["Al", 0.0386, 0.2224, 0.8724], ["Al", 0.1624, 0.8137, 0.7555], ["O", 0.3945, 0.3078, 0.9193], ["Sr", 0.5473, 0.1045, 0.9505], ["Sr", 0.0695, 0.7049, 0.8749], ["O", 0.4189, 0.4106, 0.6928], ["O", 0.283, 0.7414, 0.9072], ["Sr", 0.3582, 0.2842, 0.871], ["O", 0.902, 0.243, 0.8575], ["O", 0.0068, 0.7251, 0.7319], ["O", 0.4447, 0.2293, 0.7499], ["O", 0.0232, 0.4021, 0.6834], ["N", 0.8358, 0.1806, 0.5884], ["N", 0.5699, 0.7642, 0.836], ["Sr", 0.0705, 0.3046, 0.622], ["O", 0.9984, 0.5037, 0.5852], ["O", 0.8611, 0.3695, 0.6345], ["Sr", 0.1482, 0.0233, 0.6137], ["O", 0.4878, 0.953, 0.5832], ["O", 0.2532, 0.4389, 0.796], ["O", 0.2388, 0.7082, 0.8443], ["O", 0.6779, 0.1807, 0.7565], ["Sr", 0.7973, 0.9267, 0.9352], ["Sr", 0.9545, 0.6816, 0.802], ["N", 0.3094, 0.8967, 0.7301], ["N", 0.7918, 0.1384, 0.9609], ["Sr", 0.1195, 0.2571, 0.7089], ["O", 0.6626, 0.3362, 0.966], ["O", 0.02, 0.5085, 0.9655], ["O", 0.217, 0.8598, 0.9671], ["O", 0.9561, 0.6282, 0.6634], ["O", 0.615, 0.8222, 0.9678], ["O", 0.6131, 0.5817, 0.6401], ["Sr", 0.0579, 0.6926, 0.9379], ["Al", 0.8187, 0.6211, 0.7363], ["O", 0.7616, 0.6942, 0.7092], ["Sr", 0.1682, 0.0706, 0.9273], ["Sr", 0.1638, 0.1665, 0.797], ["Sr", 0.906, 0.9273, 0.7524], ["O", 0.8512, 0.6772, 0.9641], ["O", 0.857, 0.0493, 0.709], ["Sr", 0.5483, 0.9222, 0.7405], ["Sr", 0.7183, 0.8492, 0.6781], ["Al", 0.8444, 0.35, 0.599], ["Al", 0.6113, 0.2608, 0.734], ["O", 0.1423, 0.8393, 0.5829], ["O", 0.3072, 0.9701, 0.6399], ["O", 0.359, 0.1722, 0.5854]]}, "structure_after_r2scan": {"lattice_angstrom": [[9.228, 5.328, 0.0], [-9.228, 5.328, 0.0], [0.0, 0.0, 49.791]], "sites_fractional": [["Si", 0.0037, 0.5025, 0.552], ["Si", 0.1657, 0.8356, 0.5509], ["Si", 0.9733, 0.968, 0.5509], ["Si", 0.1679, 0.3327, 0.5512], ["Si", 0.357, 0.6644, 0.5482], ["Si", 0.3341, 0.1639, 0.5531], ["Si", 0.4998, 0.5217, 0.5469], ["Si", 0.6519, 0.8121, 0.5493], ["Si", 0.4975, 0.9912, 0.5509], ["Si", 0.6671, 0.3395, 0.5522], ["Si", 0.8405, 0.6907, 0.5496], ["Si", 0.8314, 0.1673, 0.554], ["C", 0.176, 0.6679, 0.541], ["C", 0.335, 0.0005, 0.5387], ["C", 0.1587, 0.1565, 0.5414], ["C", 0.326, 0.4914, 0.5345], ["C", 0.5026, 0.8361, 0.535], ["C", 0.499, 0.3407, 0.5408], ["C", 0.6715, 0.6658, 0.5343], ["C", 0.8228, 0.9965, 0.5396], ["C", 0.6642, 0.1686, 0.5399], ["C", 0.8364, 0.508, 0.5403], ["C", 0.0076, 0.8328, 0.5345], ["C", 0.9993, 0.3329, 0.5393], ["Si", 0.1693, 0.6667, 0.5008], ["Si", 0.3333, 0.0001, 0.5005], ["Si", 0.1639, 0.1631, 0.5013], ["Si", 0.3313, 0.4982, 0.4982], ["Si", 0.5007, 0.8345, 0.4986], ["Si", 0.4997, 0.3349, 0.5006], ["Si", 0.6679, 0.6665, 0.4979], ["Si", 0.831, 0.9999, 0.5006], ["Si", 0.6663, 0.167, 0.501], ["Si", 0.8338, 0.502, 0.5008], ["Si", 0.0018, 0.8336, 0.4984], ["Si", 0.9995, 0.3329, 0.5008], ["C", 0.1667, 0.5, 0.4873], ["C", 0.3333, 0.8333, 0.4873], ["C", 0.1667, 1.0, 0.4873], ["C", 0.3333, 0.3333, 0.4873], ["C", 0.5, 0.6667, 0.4873], ["C", 0.5, 0.1667, 0.4873], ["C", 0.6667, 0.5, 0.4873], ["C", 0.8333, 0.8333, 0.4873], ["C", 0.6667, 1.0, 0.4873], ["C", 0.8333, 0.3333, 0.4873], ["C", 0.0, 0.6667, 0.4873], ["C", 0.0, 0.1667, 0.4873], ["Si", 0.1667, 0.5, 0.4492], ["Si", 0.3333, 0.8333, 0.4492], ["Si", 0.1667, 1.0, 0.4492], ["Si", 0.3333, 0.3333, 0.4492], ["Si", 0.5, 0.6667, 0.4492], ["Si", 0.5, 0.1667, 0.4492], ["Si", 0.6667, 0.5, 0.4492], ["Si", 0.8333, 0.8333, 0.4492], ["Si", 0.6667, 1.0, 0.4492], ["Si", 0.8333, 0.3333, 0.4492], ["Si", 0.0, 0.6667, 0.4492], ["Si", 0.0, 0.1667, 0.4492], ["C", 0.1667, 0.6667, 0.4366], ["C", 0.3333, 0.0, 0.4366], ["C", 0.1667, 0.1667, 0.4366], ["C", 0.3333, 0.5, 0.4366], ["C", 0.5, 0.8333, 0.4366], ["C", 0.5, 0.3333, 0.4366], ["C", 0.6667, 0.6667, 0.4366], ["C", 0.8333, 0.0, 0.4366], ["C", 0.6667, 0.1667, 0.4366], ["C", 0.8333, 0.5, 0.4366], ["C", 0.0, 0.8333, 0.4366], ["C", 0.0, 0.3333, 0.4366], ["Si", 0.1667, 0.6667, 0.3987], ["Si", 0.3333, 0.0, 0.3987], ["Si", 0.1667, 0.1667, 0.3987], ["Si", 0.3333, 0.5, 0.3987], ["Si", 0.5, 0.8333, 0.3987], ["Si", 0.5, 0.3333, 0.3987], ["Si", 0.6667, 0.6667, 0.3987], ["Si", 0.8333, 0.0, 0.3987], ["Si", 0.6667, 0.1667, 0.3987], ["Si", 0.8333, 0.5, 0.3987], ["Si", 0.0, 0.8333, 0.3987], ["Si", 0.0, 0.3333, 0.3987], ["C", 1.0, 0.5, 0.3861], ["C", 0.1667, 0.8333, 0.3861], ["C", 0.0, 0.0, 0.3861], ["C", 0.1667, 0.3333, 0.3861], ["C", 0.3333, 0.6667, 0.3861], ["C", 0.3333, 0.1667, 0.3861], ["C", 0.5, 0.5, 0.3861], ["C", 0.6667, 0.8333, 0.3861], ["C", 0.5, 1.0, 0.3861], ["C", 0.6667, 0.3333, 0.3861], ["C", 0.8333, 0.6667, 0.3861], ["C", 0.8333, 0.1667, 0.3861], ["Si", 1.0, 0.5, 0.3481], ["Si", 0.1667, 0.8333, 0.3481], ["Si", 0.0, 0.0, 0.3481], ["Si", 0.1667, 0.3333, 0.3481], ["Si", 0.3333, 0.6667, 0.3481], ["Si", 0.3333, 0.1667, 0.3481], ["Si", 0.5, 0.5, 0.3481], ["Si", 0.6667, 0.8333, 0.3481], ["Si", 0.5, 1.0, 0.3481], ["Si", 0.6667, 0.3333, 0.3481], ["Si", 0.8333, 0.6667, 0.3481], ["Si", 0.8333, 0.1667, 0.3481], ["C", 0.1667, 0.6667, 0.3354], ["C", 0.3333, 0.0, 0.3354], ["C", 0.1667, 0.1667, 0.3354], ["C", 0.3333, 0.5, 0.3354], ["C", 0.5, 0.8333, 0.3354], ["C", 0.5, 0.3333, 0.3354], ["C", 0.6667, 0.6667, 0.3354], ["C", 0.8333, 0.0, 0.3354], ["C", 0.6667, 0.1667, 0.3354], ["C", 0.8333, 0.5, 0.3354], ["C", 0.0, 0.8333, 0.3354], ["C", 0.0, 0.3333, 0.3354], ["H", 0.1667, 0.6667, 0.314], ["H", 0.3333, 0.0, 0.314], ["H", 0.1667, 0.1667, 0.314], ["H", 0.3333, 0.5, 0.314], ["H", 0.5, 0.8333, 0.314], ["H", 0.5, 0.3333, 0.314], ["H", 0.6667, 0.6667, 0.314], ["H", 0.8333, 0.0, 0.314], ["H", 0.6667, 0.1667, 0.314], ["H", 0.8333, 0.5, 0.314], ["H", 0.0, 0.8333, 0.314], ["H", 0.0, 0.3333, 0.314], ["Si", 0.9993, 0.4947, 0.9981], ["Si", 0.1741, 0.8384, 0.9993], ["Si", 0.9994, 0.9972, 0.9978], ["Si", 0.1675, 0.33, 0.996], ["Si", 0.3292, 0.6628, 0.0086], ["Si", 0.3356, 0.1701, 0.0008], ["Si", 0.5067, 0.5038, 0.9986], ["Si", 0.6609, 0.8303, 0.9993], ["Si", 0.4994, 0.0008, 0.0103], ["Si", 0.6671, 0.3398, 0.9988], ["Si", 0.8385, 0.6697, 0.997], ["Si", 0.8272, 0.1576, 0.9946], ["C", 0.1638, 0.666, 0.0126], ["C", 0.3337, 0.0027, 0.014], ["C", 0.1658, 0.1652, 0.0119], ["C", 0.3339, 0.4988, 0.0123], ["C", 0.4973, 0.8318, 0.0147], ["C", 0.5015, 0.3356, 0.0132], ["C", 0.6709, 0.6694, 0.0118], ["C", 0.8307, 0.9969, 0.0111], ["C", 0.6674, 0.1683, 0.0117], ["C", 0.8359, 0.5015, 0.0114], ["C", 0.0044, 0.8338, 0.0115], ["C", 0.9982, 0.3279, 0.0101], ["Si", 0.1643, 0.6656, 0.0511], ["Si", 0.332, 0.001, 0.0519], ["Si", 0.1656, 0.1667, 0.0496], ["Si", 0.3327, 0.4984, 0.0507], ["Si", 0.5005, 0.8327, 0.0528], ["Si", 0.5009, 0.3348, 0.0503], ["Si", 0.669, 0.6674, 0.0496], ["Si", 0.8342, 0.9997, 0.0492], ["Si", 0.6681, 0.1684, 0.0508], ["Si", 0.8334, 0.5005, 0.0494], ["Si", 0.0001, 0.8332, 0.0495], ["Si", 0.9992, 0.3307, 0.0487], ["C", 0.1667, 0.5, 0.0631], ["C", 0.3333, 0.8333, 0.0631], ["C", 0.1667, 1.0, 0.0631], ["C", 0.3333, 0.3333, 0.0631], ["C", 0.5, 0.6667, 0.0631], ["C", 0.5, 0.1667, 0.0631], ["C", 0.6667, 0.5, 0.0631], ["C", 0.8333, 0.8333, 0.0631], ["C", 0.6667, 1.0, 0.0631], ["C", 0.8333, 0.3333, 0.0631], ["C", 0.0, 0.6667, 0.0631], ["C", 0.0, 0.1667, 0.0631], ["Si", 0.1667, 0.5, 0.1011], ["Si", 0.3333, 0.8333, 0.1011], ["Si", 0.1667, 1.0, 0.1011], ["Si", 0.3333, 0.3333, 0.1011], ["Si", 0.5, 0.6667, 0.1011], ["Si", 0.5, 0.1667, 0.1011], ["Si", 0.6667, 0.5, 0.1011], ["Si", 0.8333, 0.8333, 0.1011], ["Si", 0.6667, 1.0, 0.1011], ["Si", 0.8333, 0.3333, 0.1011], ["Si", 0.0, 0.6667, 0.1011], ["Si", 0.0, 0.1667, 0.1011], ["C", 0.1667, 0.6667, 0.1138], ["C", 0.3333, 0.0, 0.1138], ["C", 0.1667, 0.1667, 0.1138], ["C", 0.3333, 0.5, 0.1138], ["C", 0.5, 0.8333, 0.1138], ["C", 0.5, 0.3333, 0.1138], ["C", 0.6667, 0.6667, 0.1138], ["C", 0.8333, 0.0, 0.1138], ["C", 0.6667, 0.1667, 0.1138], ["C", 0.8333, 0.5, 0.1138], ["C", 0.0, 0.8333, 0.1138], ["C", 0.0, 0.3333, 0.1138], ["Si", 0.1667, 0.6667, 0.1517], ["Si", 0.3333, 0.0, 0.1517], ["Si", 0.1667, 0.1667, 0.1517], ["Si", 0.3333, 0.5, 0.1517], ["Si", 0.5, 0.8333, 0.1517], ["Si", 0.5, 0.3333, 0.1517], ["Si", 0.6667, 0.6667, 0.1517], ["Si", 0.8333, 0.0, 0.1517], ["Si", 0.6667, 0.1667, 0.1517], ["Si", 0.8333, 0.5, 0.1517], ["Si", 0.0, 0.8333, 0.1517], ["Si", 0.0, 0.3333, 0.1517], ["C", 1.0, 0.5, 0.1642], ["C", 0.1667, 0.8333, 0.1642], ["C", 0.0, 0.0, 0.1642], ["C", 0.1667, 0.3333, 0.1642], ["C", 0.3333, 0.6667, 0.1642], ["C", 0.3333, 0.1667, 0.1642], ["C", 0.5, 0.5, 0.1642], ["C", 0.6667, 0.8333, 0.1642], ["C", 0.5, 1.0, 0.1642], ["C", 0.6667, 0.3333, 0.1642], ["C", 0.8333, 0.6667, 0.1642], ["C", 0.8333, 0.1667, 0.1642], ["Si", 1.0, 0.5, 0.2023], ["Si", 0.1667, 0.8333, 0.2023], ["Si", 0.0, 0.0, 0.2023], ["Si", 0.1667, 0.3333, 0.2023], ["Si", 0.3333, 0.6667, 0.2023], ["Si", 0.3333, 0.1667, 0.2023], ["Si", 0.5, 0.5, 0.2023], ["Si", 0.6667, 0.8333, 0.2023], ["Si", 0.5, 1.0, 0.2023], ["Si", 0.6667, 0.3333, 0.2023], ["Si", 0.8333, 0.6667, 0.2023], ["Si", 0.8333, 0.1667, 0.2023], ["C", 0.1667, 0.6667, 0.2149], ["C", 0.3333, 0.0, 0.2149], ["C", 0.1667, 0.1667, 0.2149], ["C", 0.3333, 0.5, 0.2149], ["C", 0.5, 0.8333, 0.2149], ["C", 0.5, 0.3333, 0.2149], ["C", 0.6667, 0.6667, 0.2149], ["C", 0.8333, 0.0, 0.2149], ["C", 0.6667, 0.1667, 0.2149], ["C", 0.8333, 0.5, 0.2149], ["C", 0.0, 0.8333, 0.2149], ["C", 0.0, 0.3333, 0.2149], ["H", 0.1667, 0.6667, 0.2364], ["H", 0.3333, 0.0, 0.2364], ["H", 0.1667, 0.1667, 0.2364], ["H", 0.3333, 0.5, 0.2364], ["H", 0.5, 0.8333, 0.2364], ["H", 0.5, 0.3333, 0.2364], ["H", 0.6667, 0.6667, 0.2364], ["H", 0.8333, 0.0, 0.2364], ["H", 0.6667, 0.1667, 0.2364], ["H", 0.8333, 0.5, 0.2364], ["H", 0.0, 0.8333, 0.2364], ["H", 0.0, 0.3333, 0.2364], ["O", 0.9023, 0.0764, 0.7864], ["O", 0.995, 0.9872, 0.9655], ["Sr", 0.5062, 0.5492, 0.8043], ["O", 0.7361, 0.4113, 0.7288], ["Sr", 0.4124, 0.6455, 0.942], ["N", 0.5118, 0.1344, 0.702], ["Sr", 0.7527, 0.9903, 0.8304], ["Sr", 0.6621, 0.458, 0.6821], ["Sr", 0.8997, 0.2911, 0.7718], ["N", 0.8554, 0.8206, 0.5761], ["Sr", 0.1055, 0.583, 0.7177], ["Al", 0.9915, 0.4876, 0.657], ["O", 0.5279, 0.3737, 0.8367], ["O", 0.614, 0.9704, 0.6495], ["N", 0.1282, 0.6336, 0.7737], ["Sr", 0.5649, 0.2277, 0.7993], ["Sr", 0.4626, 0.5342, 0.7318], ["O", 0.5931, 0.6848, 0.908], ["O", 0.9843, 0.1079, 0.9051], ["Sr", 0.3655, 0.5287, 0.6625], ["O", 0.7165, 0.6168, 0.7684], ["Sr", 0.6896, 0.6398, 0.8656], ["O", 0.4223, 0.6682, 0.7684], ["O", 0.1773, 0.3671, 0.873], ["O", 0.9014, 0.8903, 0.6423], ["O", 0.0886, 0.9062, 0.7761], ["Al", 0.3588, 0.3325, 0.9531], ["O", 0.1634, 0.5582, 0.6414], ["O", 0.2519, 0.2743, 0.6368], ["Sr", 0.997, 0.8366, 0.692], ["Sr", 0.3819, 0.7966, 0.8113], ["Sr", 0.0747, 0.4267, 0.8318], ["O", 0.5347, 0.0496, 0.832], ["N", 0.5019, 0.5004, 0.9655], ["Sr", 0.3699, 0.613, 0.8761], ["Sr", 0.3378, 0.1761, 0.6699], ["O", 0.8072, 0.4989, 0.8915], ["O", 0.4527, 0.7183, 0.6985], ["O", 0.2052, 0.364, 0.583], ["Al", 0.3287, 0.0587, 0.725], ["Sr", 0.5313, 0.1109, 0.6166], ["O", 0.3468, 0.1692, 0.968], ["N", 0.1973, 0.9735, 0.8826], ["N", 0.9276, 0.7753, 0.8453], ["O", 0.831, 0.3817, 0.8113], ["Sr", 0.7174, 0.3094, 0.8564], ["Al", 0.2314, 0.5379, 0.7706], ["O", 0.1754, 0.4286, 0.7404], ["Sr", 0.2617, 0.7418, 0.6072], ["O", 0.1886, 0.067, 0.707], ["Sr", 0.3868, 0.8844, 0.6776], ["Sr", 0.3801, 0.9135, 0.8723], ["Sr", 0.842, 0.6639, 0.6229], ["O", 0.0661, 0.1058, 0.8479], ["Sr", 0.9956, 0.3108, 0.9355], ["Sr", 0.669, 0.5079, 0.9319], ["Sr", 0.7232, 0.9198, 0.61], ["O", 0.6796, 0.3502, 0.5863], ["Sr", 0.435, 0.4084, 0.6044], ["Al", 0.0555, 0.9439, 0.8594], ["N", 0.4984, 0.6614, 0.5723], ["Sr", 0.7559, 0.1573, 0.6849], ["N", 0.1926, 0.3336, 0.9624], ["Al", 0.0172, 0.1956, 0.8741], ["Al", 0.1337, 0.7941, 0.7566], ["O", 0.3892, 0.298, 0.9195], ["Sr", 0.5522, 0.1045, 0.9514], ["Sr", 0.0446, 0.6726, 0.8759], ["O", 0.3955, 0.3883, 0.6934], ["O", 0.2692, 0.7174, 0.9085], ["Sr", 0.3354, 0.2575, 0.8719], ["O", 0.8761, 0.2114, 0.8601], ["O", 0.9697, 0.7082, 0.7352], ["O", 0.4261, 0.1986, 0.7503], ["O", 0.9971, 0.3732, 0.6824], ["N", 0.832, 0.1776, 0.5888], ["N", 0.5448, 0.7314, 0.8365], ["Sr", 0.0635, 0.3049, 0.6212], ["O", 0.9943, 0.4991, 0.5856], ["O", 0.8464, 0.369, 0.634], ["Sr", 0.1377, 0.0134, 0.6134], ["O", 0.4866, 0.9477, 0.583], ["O", 0.2152, 0.4099, 0.7958], ["O", 0.2172, 0.6776, 0.8462], ["O", 0.6553, 0.1454, 0.7564], ["Sr", 0.7934, 0.9185, 0.9357], ["Sr", 0.926, 0.6517, 0.8029], ["N", 0.2701, 0.866, 0.7289], ["N", 0.7922, 0.1368, 0.9615], ["Sr", 0.1044, 0.238, 0.7086], ["O", 0.6626, 0.3342, 0.9665], ["O", 0.0206, 0.5059, 0.9659], ["O", 0.2165, 0.8575, 0.9678], ["O", 0.9418, 0.6128, 0.6678], ["O", 0.6084, 0.8194, 0.9684], ["O", 0.6012, 0.5643, 0.642], ["Sr", 0.0604, 0.6909, 0.9384], ["Al", 0.7838, 0.589, 0.7383], ["O", 0.7227, 0.6578, 0.7112], ["Sr", 0.1635, 0.059, 0.9292], ["Sr", 0.1354, 0.1345, 0.7989], ["Sr", 0.8697, 0.8949, 0.7549], ["O", 0.85, 0.6742, 0.9644], ["O", 0.8507, 0.0165, 0.7085], ["Sr", 0.5046, 0.885, 0.7406], ["Sr", 0.6958, 0.819, 0.6776], ["Al", 0.8365, 0.3466, 0.5987], ["Al", 0.5929, 0.2317, 0.7344], ["O", 0.1414, 0.8353, 0.5831], ["O", 0.3003, 0.9619, 0.6388], ["O", 0.3536, 0.1668, 0.5857]]}, "definitions": "The barrier for holes is the channel's valence edge less the insulator's, and that for electrons is the insulator's conduction edge less the channel's. By our own rule, the glass's valence edge passes over one filled level for every 20 anions, which in oxides usually puts it 0.2 to 0.7 eV under the highest, and with nitrogen can put it further. Its conduction edge passes over up to as many empty levels that are spread over fewer than ten atoms.", "run_times": ["r²SCAN and HSE06 on the channel's crystal (8 atoms): 8 s on 16 vCPUs (Intel Xeon).", "melt, quench and vibrations of the glass with PET-MAD, 6 runs (110 atoms): 1,805 to 2,743 s each on 4 vCPUs (AMD EPYC).", "r²SCAN relaxation of the glass in the DFT code, 5 runs (110 atoms): 132 to 558 s each on 16 vCPUs (AMD EPYC, Intel Xeon).", "levels of the glass in the DFT code, once with HSE06 and twice with dielectric-dependent PBE0, 5 runs (110 atoms): 309 to 393 s each on 16 vCPUs (AMD EPYC).", "r²SCAN relaxation of the glass in the DFT code, with no result: 374 s on 16 vCPUs (Intel Xeon).", "melt and quench of the insulator on the channel with PET-MAD, 10 runs (279 atoms): 952 to 2,575 s each on 16 vCPUs (AMD EPYC).", "r²SCAN relaxation of the stack in the DFT code, 10 runs (375 atoms): 271 to 1,254 s each on 16 vCPUs (AMD EPYC, Intel Xeon)."]}